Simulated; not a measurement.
{"formula": "Au2O3", "space_group": "Fdd2", "property": "Bader charges", "method": {"name": "r²SCAN, with Bader's analysis of the density", "program": "our DFT code", "known_error": "In our tests on over 100 crystals, our DFT code's and VASP's mean charges of an element differed by 0.01 e in the median, and by about 0.3 e at most, in perchlorates, where our DFT code's match a calculation with all the electrons."}, "notes": ["Sites are numbered by element in the order of the structure's list, and are given only where an element's atoms differ by 0.05 e or more.", "A Bader charge is not an oxidation state: in a salt it's usually smaller, and in an alloy it also counts how the atoms share the space.", "Our own script averages the atoms' charges, and gives any maximum of the density on a bond between two like atoms of a non-metal or metalloid to those atoms.", "The values leave out spin–orbit coupling.", "The remaining notes are on the crystal's structure and ground state.", "In our tests on compounds of Rh, Ir, Pd, Pt or Au with oxygen or a halogen, the gap in r²SCAN was typically 30 to 50% narrower than HSE06's, which may itself be too wide."], "values": {"mean_charges_e": {"Au": 1.24, "O": -0.82}, "charges_of_unlike_sites_e": {"O1": -0.79, "O2": -0.84}, "mean_basin_volumes_Å3": {"Au": 16.6, "O": 11.0}}, "structure": {"cell": {"a": 10.534, "b": 12.867, "c": 3.911}, "sites": [["Au", "16b", 0.1167, 0.2045, 0], ["O", "8a", 0, 0, 0.0648], ["O", "16b", 0.0187, 0.3321, 0.1348]], "relaxed_in": "r²SCAN", "starting_structure": "a measured one from the Crystallography Open Database"}, "ground_state": {"method": "r²SCAN", "program": "our DFT code", "energy_above_hull_meV_per_atom": 0, "magnetic_order": "none"}, "run_times": {"this_property": ["Our DFT code, r²SCAN single point with Bader charges (10 atoms, 375 k-points): 11 s on 4 vCPUs (AMD EPYC)."]}}